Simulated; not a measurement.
{"formula": "YbBi2", "space_group": "Cmcm", "property": "plasma frequency and Fermi velocity", "method": {"name": "r²SCAN+rVV10", "program": "The DFT code and BoltzTraP2 26.3.1", "known_error": "In our tests on 28 metals, its plasma frequencies missed the measured ones by 13% in the median and were mostly too high, most of all in the magnets Fe and FeSn, at 1.7 and 2.6 times the measured."}, "notes": ["BoltzTraP2 interpolated the bands from 3665 irreducible k-points. The sums over the Fermi surface are at 300 K, without spin–orbit coupling. The plasma frequency is Drude's, unscreened. All electrons are taken to have one mean free path λ, which isn't calculated. Correlations that make electrons heavier are left out.", "The remaining notes are on the crystal's structure and ground state.", "r²SCAN binds trivalent Yb too weakly, by about 0.6 eV for each Yb atom beyond its usual error, and divalent YbCl₂ by 0.4, in our tests against measurement. It also puts Yb's filled 4f levels too high, which narrows the gap of a compound of divalent Yb or closes it."], "caution": "The crystal's structure or ground state is in some doubt; see the notes after the results.", "values": {"plasma_frequency_eV": 4.3, "rms_fermi_velocity_1e5_m_per_s": 6.24, "resistivity_times_mean_free_path_1e-16_ohm_m2": 18.7, "lowest_plasma_frequency_eV": 1.89, "highest_plasma_frequency_eV": 5.34, "resistivity_times_mean_free_path_along_best_axis_1e-16_ohm_m2": 12.2, "resistivity_times_mean_free_path_along_worst_axis_1e-16_ohm_m2": 58.4}, "structure": {"cell": {"a": 4.577, "b": 16.763, "c": 4.573}, "sites": [["Yb", "4c", 0, 0.0996, 0.25], ["Bi", "4c", 0, 0.4333, 0.25], ["Bi", "4c", 0, 0.7447, 0.25]], "relaxed_in": "r²SCAN+rVV10", "starting_structure": "a calculated one from the Materials Project"}, "ground_state": {"method": "r²SCAN+rVV10", "program": "dft", "energy_above_hull_meV_per_atom": 0, "magnetic_order": "none"}, "notes_on_the_results": {"notes": ["The plasma frequency is 5.34 eV along c, 4.84 along a and 1.89 along b, with a root mean square of 4.30. On their own k-mesh, these sums have 0.53 states per eV and atom at the Fermi level.", "The resistivity times λ is 12.2 × 10⁻¹⁶ Ω m² along c, 16.3 along a and 58.4 along b, with a harmonic mean of 18.7.", "The remaining notes are on the crystal's structure and ground state.", "Spin–orbit coupling takes the ground state's density of states at the Fermi level from 0.53 to 0.81 per eV per atom. So large a change may come from a sharp peak, and is then unreliable."]}, "run_times": {"this_property": ["r²SCAN+rVV10 single point with band energies (6 atoms, 280 k-points, bands at 84 k-points): 27 s on 4 vCPUs (AMD EPYC).", "r²SCAN+rVV10 single point with band energies, 10 runs (6 atoms, 280 k-points): from 16 s (bands at 204 k-points) to 44 s (bands at 1,221 k-points) on 16 vCPUs (AMD EPYC), summing to 4.5 min.", "BoltzTraP2, band interpolation and Boltzmann transport, 4 runs (6 atoms): from 22 s (17 bands, 84 irreducible k-points) to 38 s (19 bands, 1,368 irreducible k-points) on 4 vCPUs (Intel Xeon), summing to 1.9 min.", "BoltzTraP2, band interpolation and Boltzmann transport (6 atoms, 19 bands, 3,665 irreducible k-points): 64 s on 32 vCPUs (Intel Xeon).", "Together these used 1.9 vCPU-hours."]}}